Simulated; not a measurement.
{"formula": "PbMn2SnO6", "space_group": "R3", "property": "refractive index and optical absorption", "method": {"name": "r²SCAN+U by independent particles, moved to HSE06's gap, without excitons, local fields, phonons or spin–orbit coupling", "program": "dft", "known_error": "We have no test on magnets, and in our tests on 54 other crystals with direct gaps over 1.2 eV, it missed the refractive index measured below the gap by 3% on average."}, "notes": ["In a magnet one shift for all transitions is crude, and those within an ion's own shell, which colour many such crystals, are missing. If p, d or f levels of Pb form a band edge, spin–orbit coupling mixes them, which can brighten a weak or forbidden transition, though not one that parity forbids.", "The onsets share the error of HSE06's gap. In our tests on 44 magnetic insulators of 3d metals, HSE06 missed the measured gap, mostly an edge of absorption, by 0.7 eV on average, and was usually too wide.", "Coordinates of k are in the reciprocal axes of the conventional cell.", "The remaining notes are on the crystal's structure and ground state.", "In our tests on oxides of divalent Mn or Ni, the gap in r²SCAN with a U was mostly too narrow, by up to 1.8 eV.", "r²SCAN+U can choose the wrong magnetic order, or give one to a crystal that really has none."], "structure": {"cell": {"a": 5.351, "c": 14.801}, "sites": [["Pb", "3a", 0, 0, 0], ["Mn", "3a", 0, 0, 0.2211], ["Mn", "3a", 0, 0, 0.7365], ["Sn", "3a", 0, 0, 0.5291], ["O", "9b", 0.0342, 0.6767, 0.8071], ["O", "9b", 0.1058, 0.3356, 0.2912]], "relaxed_in": "r²SCAN+U (U = 1.7 eV on Mn)", "starting_structure": "a calculated one from the Alexandria database"}, "values": {"refractive_index_at_long_wavelengths": 2.64, "electronic_permittivity": 6.96, "refractive_index_at_589_nm": 3.3, "refractive_index_at_589_nm_by_polarisation": {"across c": 3.36, "along c": 3.17}, "birefringence_at_long_wavelengths": 0.074, "birefringence_at_589_nm": 0.193, "abbe_number": null, "onset_of_direct_absorption_at_1_per_μm_eV": 1.72, "onset_above_band_gap_eV": 0.15, "onset_of_direct_absorption_at_10_per_μm_eV": 1.91, "direct_absorption_at_589_nm_per_μm": 20, "efficiency_of_an_ideal_solar_cell_0.5_μm_thick_by_direct_absorption_percent": 25.3}, "ground_state": {"method": "r²SCAN+U", "program": "dft", "energy_above_hull_meV_per_atom": 106, "magnetic_order": "ferromagnetic"}, "notes_on_the_results": {"notes": ["Every transition is moved up by 0.81 eV, which makes the least direct gap 1.72 eV, as in HSE06. The band gap in HSE06 is 1.57 eV, and without phonons nothing is absorbed between the two.", "The transition across r²SCAN+U's least direct gap, at the zone-boundary point k = (0, 0.5, 1), is weak: its Kane energy 2|p|²/m is 0.17 eV, as a mean over polarisations (0.25 across c and 0.00 along c). The first transition at that point whose mean Kane energy is 1 eV or more lies 2.99 eV higher.", "The polarisations' onsets lie close together: their spread, from where one reaches 1 per μm to where all do, is 0.06 eV.", "Up to 9 eV, the mean ε₂, smoothed by 0.1 eV, has peaks of 7.6 at 2.5 eV, 3.8 at 4.1 eV and 5.6 at 6.6 eV.", "Light of 589 nm lies above the direct gap, so the index there is the real part of a complex one, which we haven't tested and which can change fast with the wavelength. The mean index doesn't rise from 656 nm to 486, where it is 3.52 and 2.70, so it has no Abbe number.", "Sunlight (AM1.5G) offers 26.6 mA/cm² above the band gap of 1.57 eV, of which a film 500 nm thick on a mirror, with no reflection at its front, absorbs 21.7 by direct transitions. With only the radiative loss of a perfect absorber with that gap, a film's efficiency would be 25.3%."]}, "run_times": {"this_property": ["HSE06 single point with band energies (10 atoms, 4×4×4 k-mesh, bands at 1 k-point, spin-polarised): 31 s on 16 vCPUs (Intel Xeon).", "r²SCAN+U single point with independent-particle optics (10 atoms, 400 k-points, 90 bands, k·p interpolation between the k-points, spin-polarised): 59 s on 16 vCPUs (Intel Xeon).", "r²SCAN+U single point with independent-particle optics (10 atoms, 400 k-points, 1 k-point for the optics, 24 empty bands, spin-polarised): 35 s on 16 vCPUs (Intel Xeon).", "Together these used 33 vCPU-minutes."]}}